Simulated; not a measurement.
{"formula": "Ca5Au2", "space_group": "C2/c", "property": "surface energy and work function", "of": {"face": "(1 1 0)", "termination": "Ca, with Au at 0.15 Å beneath it as cut"}, "method": {"name": "r²SCAN on a slab", "program": "dft", "known_error": "In our r²SCAN tests, work functions were 0.2 eV too low on average and up to 0.7 (37 faces of 16 crystals), and five elements' mean surface energies within 21% of measurement; compounds' are untested."}, "notes": ["The surface stress is rough: in our test on one face of a metal, it went from 0.8 to 1.9 N/m with the mesh and the thickness.", "The cut breaks 13.0 Ca–Ca (3.62 to 3.80 Å) and 11.5 Ca–Au (3.04 to 3.10 Å) bonds per nm², for the two new faces together.", "The slab is bare and stoichiometric. A learned potential (PET-OMat) chose its cut and starting positions, from which r²SCAN relaxed it. A reconstruction may have been missed, and no other thickness was tried.", "The values leave out spin–orbit coupling."], "values": {"surface_energy_J_per_m2": 0.72, "work_function_eV": 2.81, "tensile_surface_stress_averaged_over_directions_N_per_m": 0.4, "outer_atoms_move_out_from_slab_middle_A": {"Ca": -0.07}}, "structure": {"cell": {"a": 16.781, "b": 6.917, "c": 7.717, "beta": 97.73}, "sites": [["Ca", "4e", 0, 0.0744, 0.25], ["Ca", "8f", 0.0911, 0.3945, 0.921], ["Ca", "8f", 0.2178, 0.0799, 0.3162], ["Au", "8f", 0.1107, 0.2087, 0.5817]], "relaxed_in": "r²SCAN", "starting_structure": "a measured one from the Crystallography Open Database", "slab": {"atoms": 28, "thickness_A": 12.8, "surface_cell": {"a": 7.72, "b": 9.08, "gamma": 97.1}}}, "ground_state": {"method": "r²SCAN", "program": "dft", "energy_above_hull_meV_per_atom": 0, "magnetic_order": "none"}, "notes_on_the_results": {"notes": ["Another cut of this face gives 0.68 J/m²."]}, "run_times": {"this_property": ["The learned potential PET-OMat, first guess at the structure, which DFT may not use (14 atoms): 9 s on 4 vCPUs (Intel Xeon).", "The learned potential PET-OMat, screening and relaxations of candidate slabs, 3 runs (at most 112 atoms): from 45 s (1 face) to 3.2 min (15 faces) on 16 vCPUs, summing to 4.9 min.", "r²SCAN relaxation in a fixed cell, 4 runs (28 atoms, cell with vacuum): from 45 s (30 k-points, 4 steps) to 56 s (20 k-points, 5 steps) on 16 vCPUs (AMD EPYC), summing to 3.4 min.", "r²SCAN single point, 7 runs: from 28 s (14 atoms, 448 k-points) to 61 s (28 atoms, 48 k-points, cell with vacuum) on 16 vCPUs (AMD EPYC), summing to 5.5 min.", "Together these used 3.7 vCPU-hours.", "These runs were for 4 cuts of its faces together."]}}